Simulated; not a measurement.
{"material": "amorphous Si₂Ta₂O₉ on monolayer MoS₂", "family": "amorphous insulators on monolayer channels", "design": {"channel": "MoS2", "host": "Si", "guest": "Ta", "share": 0.5, "nitrogen": 0}, "what": "one periodic stack of amorphous Si₂Ta₂O₉ and monolayer MoS₂, with two interfaces", "formula": "Mo12Ta18H8O85S24Si18", "method": "A stack is periodic, with one perfect trigonal prismatic sheet of 12 formula units between the two faces of a film of the insulator. The film was melted and quenched alone by the learned potential PET-MAD, with every mass set to 25 u, and four hydrogens on each face, which extra anions balance (two H₂O in an oxide). Restraints kept it within 21 Å, the anions apart, and each hydrogen on an anion near its face. That potential, with D3's dispersion, laid the sheet on the film and set the stack's height. Then r²SCAN+rVV10 relaxed its atoms for up to about eight steps at Γ, and r²SCAN at one other k-point lined up the sheet and the film's middle by the potentials at their atoms. The insulator's edges are medians over 6 cells of the glass alone, which PET-MAD quenched and r²SCAN relaxed. They are from PBE0 with 1/ε∞ of exact exchange, in one snapshot of PET-MAD's zero-point and 300 K vibrations. The sheet is cut from the 2H crystal, as r²SCAN+rVV10 relaxes that. Its edges are the free sheet's in HSE06, each moved as spin–orbit coupling moves r²SCAN's. The code is our DFT code, but for the crystal, the spin–orbit shifts and the glass's ε∞, which are VASP's.", "check_against_measurements": {"summary": "This method failed its check, against 20 barriers for holes by photoemission on MoS₂ and WS₂ of one or more layers. A change of insulator was 1.31 eV off (root mean square), where 0.5 was allowed and predicting no change gives 1.28. The values were 1.0 eV off, and the worst, one each of TiO₂ and ZnO, 2.5 eV. Three changes of channel on silica were 0.95 eV off, against 0.57. Six conduction edges by internal photoemission were from 0.4 eV too low to 1.4 eV too high. These figures are from before hydrogen was tethered to the anions in the melt. The channel's gap, which the barrier for electrons subtracts, is unchecked, as are the density, the permittivity and the bonds.", "properties": {}}, "caveats": ["The barriers rest on the dipoles of the film's faces, which the potential and the assumed amount of hydrogen set, and the standard errors leave that out. The potential feels no long-range field, and nothing keeps a film unpolarised. So a stack's barriers are for the film's middle, between faces whose own can differ by 2 eV. An insulator that is grown on a sheet may meet it quite differently, and its screening of the sheet's gap isn't included.", "A stack has a gap if r²SCAN gives it over 0.3 eV at its one k-point. The others are averaged in, and the mean is unsound if they are the majority.", "By our own rule, a cell is partly crystallised if its cations' strongest Bragg peak is over half a perfect crystal's. Glassy ones have 0.15 to 0.4 of it, and some lie between.", "The hybrid's gaps of these glasses can miss those of real films by about 2 eV either way. Silica's is 9.9 eV against a measured 8.9 (Afanas'ev and Stesmans, 2000).", "The quick quench leaves defects in some films, such as molecules of water, or silicon with under four anions."], "against_photoemission": "This very pair wasn't compared. In the check's SiO₂ on monolayer MoS₂, the insulator's conduction edge over the channel's valence edge is 1.41 eV above one group's measured value. In the check's SiO₂ on multilayer MoS₂, the insulator's conduction edge over the channel's valence edge is 0.97 eV above one group's measured value. This design may miss by another amount.", "this_stack": {"electron_barrier_ev": 0.896, "hole_barrier_ev": 3.774, "r2scan_gap_at_one_k_point_ev": 1.78}, "mean_of_all_stacks": {"electron_barrier_ev": 1.245, "hole_barrier_ev": 3.424, "percent_with_a_gap": 100.0}, "partly_crystallised": false, "strongest_bragg_peak_of_the_cations": 0.229, "closest_pair_across_without_hydrogen": {"atoms": "S–O", "angstrom": 2.96}, "hydrogens_on_no_anion": 0, "oxygens_with_two_or_more_hydrogens": 1, "silicons_with_under_four_anions": 0, "quench_ps": 13.8, "structure_from_learned_potential": {"lattice_angstrom": [[11.0, 0.0, 0.0], [-5.5, 9.526, 0.0], [0.0, 0.0, 26.26]], "sites_fractional": [["Mo", 0.1688, 0.6602, 0.066], ["S", 0.834, 0.326, 0.0077], ["S", 0.8361, 0.3287, 0.1261], ["Mo", 0.3351, 0.9939, 0.0674], ["S", 0.002, 0.6609, 0.007], ["S", 0.0028, 0.6603, 0.1249], ["Mo", 0.1679, 0.1601, 0.0667], ["S", 0.835, 0.8272, 0.007], ["S", 0.8345, 0.8278, 0.1251], ["Mo", 0.3354, 0.4941, 0.0665], ["S", 0.0018, 0.1605, 0.0072], ["S", 0.0006, 0.1601, 0.1255], ["Mo", 0.502, 0.827, 0.0668], ["S", 0.1686, 0.4932, 0.0071], ["S", 0.1686, 0.4942, 0.1256], ["Mo", 0.5022, 0.3274, 0.0664], ["S", 0.1692, 0.9942, 0.0077], ["S", 0.1676, 0.9938, 0.1262], ["Mo", 0.6683, 0.6605, 0.0661], ["S", 0.3346, 0.327, 0.0076], ["S", 0.3357, 0.3279, 0.1255], ["Mo", 0.8345, 0.9938, 0.0662], ["S", 0.5015, 0.6608, 0.0073], ["S", 0.5022, 0.6603, 0.1257], ["Mo", 0.6682, 0.1603, 0.0677], ["S", 0.336, 0.8286, 0.0075], ["S", 0.3348, 0.8261, 0.1257], ["Mo", 0.8353, 0.494, 0.0662], ["S", 0.5023, 0.1587, 0.0086], ["S", 0.5014, 0.1627, 0.1262], ["Mo", 0.0019, 0.8273, 0.0664], ["S", 0.6686, 0.4936, 0.007], ["S", 0.6691, 0.4949, 0.1255], ["Mo", 0.0017, 0.3268, 0.0665], ["S", 0.6675, 0.9948, 0.008], ["S", 0.6687, 0.9932, 0.1263], ["O", 0.3877, 0.6256, 0.7363], ["Ta", 0.7412, 0.8159, 0.8581], ["Si", 0.4611, 0.7647, 0.4622], ["O", 0.1813, 0.9223, 0.6464], ["O", 0.407, 0.2481, 0.814], ["O", 0.1939, 0.3365, 0.566], ["O", 0.1234, 0.0945, 0.7016], ["O", 0.4814, 0.6948, 0.621], ["O", 0.3748, 0.8317, 0.6887], ["O", 0.6492, 0.6511, 0.8957], ["Ta", 0.8739, 0.6302, 0.3823], ["O", 0.4812, 0.2609, 0.909], ["Si", 0.0742, 0.4855, 0.3414], ["O", 0.8681, 0.7063, 0.3189], ["O", 0.9525, 0.0723, 0.3855], ["Ta", 0.5628, 0.9443, 0.8386], ["Ta", 0.0823, 0.2519, 0.5074], ["O", 0.6066, 0.2137, 0.4256], ["O", 0.7077, 0.0819, 0.8011], ["Ta", 0.7926, 0.1934, 0.738], ["Si", 0.3963, 0.15, 0.8639], ["Si", 0.8537, 0.3972, 0.6418], ["O", 0.9396, 0.7555, 0.2216], ["O", 0.5543, 0.0897, 0.5142], ["Ta", 0.1595, 0.13, 0.2812], ["O", 0.4917, 0.4837, 0.559], ["O", 0.1605, 0.6418, 0.7483], ["Ta", 0.5669, 0.0494, 0.3884], ["O", 0.5465, 0.5125, 0.7477], ["Ta", 0.3432, 0.6127, 0.3063], ["Si", 0.5659, 0.2263, 0.4854], ["Si", 0.0798, 0.9764, 0.8481], ["O", 0.1907, 0.2353, 0.3431], ["O", 0.4091, 0.2023, 0.4812], ["O", 0.0686, 0.4394, 0.5035], ["O", 0.719, 0.7678, 0.2584], ["O", 0.1684, 0.2408, 0.2317], ["O", 0.3571, 0.5177, 0.2496], ["O", 0.0114, 0.8005, 0.4084], ["Ta", 0.3501, 0.4987, 0.5942], ["O", 0.6386, 0.8139, 0.691], ["O", 0.7288, 0.8267, 0.3857], ["O", 0.6119, 0.2099, 0.7494], ["Si", 0.073, 0.2362, 0.3803], ["O", 0.2916, 0.0762, 0.2679], ["Si", 0.0827, 0.1558, 0.7509], ["O", 0.8126, 0.7646, 0.7994], ["Si", 0.3298, 0.7334, 0.7398], ["Si", 0.2742, 0.0874, 0.5125], ["O", 0.4163, 0.8722, 0.7784], ["O", 0.9814, 0.9663, 0.2813], ["O", 0.4397, 0.1122, 0.6609], ["O", 0.0023, 0.318, 0.3529], ["O", 0.6956, 0.3737, 0.6304], ["O", 0.5077, 0.6576, 0.4398], ["O", 0.9062, 0.114, 0.5255], ["O", 0.9297, 0.137, 0.7409], ["Si", 0.1447, 0.9586, 0.7024], ["Si", 0.6008, 0.6649, 0.3908], ["O", 0.0772, 0.0738, 0.8025], ["O", 0.2287, 0.0581, 0.8778], ["Ta", 0.5482, 0.8886, 0.6395], ["Si", 0.8767, 0.7988, 0.2689], ["O", 0.92, 0.4153, 0.5858], ["Ta", 0.6603, 0.492, 0.5885], ["O", 0.835, 0.2592, 0.669], ["O", 0.2501, 0.5954, 0.5761], ["O", 0.9375, 0.9289, 0.8812], ["O", 0.7309, 0.0373, 0.441], ["Si", 0.9919, 0.5377, 0.7397], ["Ta", 0.5346, 0.6211, 0.692], ["Ta", 0.4645, 0.0464, 0.7245], ["O", 0.1265, 0.2937, 0.4369], ["O", 0.3187, 0.0917, 0.5714], ["O", 0.1964, 0.8006, 0.2405], ["O", 0.9504, 0.5287, 0.6795], ["O", 0.2753, 0.9989, 0.7415], ["O", 0.6582, 0.37, 0.5188], ["O", 0.4978, 0.0216, 0.2205], ["O", 0.3017, 0.6802, 0.4813], ["O", 0.1565, 0.132, 0.5059], ["O", 0.4056, 0.7982, 0.2927], ["O", 0.6854, 0.002, 0.5903], ["Ta", 0.7044, 0.0492, 0.5188], ["Ta", 0.0243, 0.7776, 0.482], ["O", 0.658, 0.5957, 0.6443], ["O", 0.5711, 0.8537, 0.5069], ["O", 0.8295, 0.5909, 0.5583], ["O", 0.8047, 0.2635, 0.4978], ["O", 0.3976, 0.4977, 0.846], ["O", 0.0738, 0.6581, 0.5273], ["Si", 0.1825, 0.5993, 0.5231], ["O", 0.9251, 0.377, 0.7604], ["O", 0.2288, 0.561, 0.3694], ["O", 0.7078, 0.0425, 0.3492], ["O", 0.6824, 0.9416, 0.8906], ["O", 0.5986, 0.7987, 0.8126], ["O", 0.9105, 0.5961, 0.7739], ["Ta", 0.3726, 0.9516, 0.2682], ["O", 0.4675, 0.0523, 0.8567], ["O", 0.625, 0.0299, 0.6954], ["O", 0.6814, 0.5749, 0.3971], ["Ta", 0.8772, 0.4485, 0.5179], ["O", 0.458, 0.0458, 0.3358], ["O", 0.208, 0.3172, 0.7612], ["O", 0.0028, 0.8275, 0.7244], ["O", 0.4976, 0.6182, 0.3426], ["Si", 0.3338, 0.0033, 0.6175], ["O", 0.4109, 0.9168, 0.6003], ["O", 0.8914, 0.5671, 0.4566], ["O", 0.3835, 0.749, 0.8752], ["O", 0.2114, 0.9311, 0.4896], ["O", 0.1366, 0.5365, 0.2846], ["O", 0.4592, 0.8725, 0.4185], ["O", 0.9159, 0.8358, 0.5061], ["O", 0.0682, 0.8354, 0.823], ["O", 0.3637, 0.4501, 0.6599], ["Si", 0.7862, 0.9912, 0.3908], ["Si", 0.9465, 0.7557, 0.7798], ["Ta", 0.3903, 0.4016, 0.7908], ["O", 0.9564, 0.5261, 0.3583], ["H", 0.7048, 0.8209, 0.2323], ["H", 0.0373, 0.7762, 0.2255], ["H", 0.1677, 0.7029, 0.2476], ["H", 0.2871, 0.4261, 0.236], ["H", 0.3796, 0.6607, 0.8653], ["H", 0.2892, 0.7338, 0.875], ["H", 0.5542, 0.58, 0.8843], ["H", 0.4366, 0.3082, 0.9243]]}, "structure_after_r2scan": {"lattice_angstrom": [[11.0, 0.0, 0.0], [-5.5, 9.526, 0.0], [0.0, 0.0, 26.26]], "sites_fractional": [["Mo", 0.1643, 0.6509, 0.0654], ["S", 0.8302, 0.3168, 0.0066], ["S", 0.8317, 0.3187, 0.1256], ["Mo", 0.3306, 0.9845, 0.0666], ["S", 0.9975, 0.6515, 0.0061], ["S", 0.9983, 0.6505, 0.1247], ["Mo", 0.1638, 0.1508, 0.0659], ["S", 0.8309, 0.8181, 0.0061], ["S", 0.8296, 0.8182, 0.1247], ["Mo", 0.331, 0.485, 0.0656], ["S", 0.9977, 0.1513, 0.0061], ["S", 0.9969, 0.1507, 0.1252], ["Mo", 0.4976, 0.8181, 0.066], ["S", 0.164, 0.4842, 0.006], ["S", 0.1646, 0.4846, 0.1253], ["Mo", 0.4983, 0.3181, 0.0653], ["S", 0.1643, 0.9842, 0.0068], ["S", 0.1632, 0.9844, 0.126], ["Mo", 0.6639, 0.6512, 0.0653], ["S", 0.3303, 0.3175, 0.0063], ["S", 0.3321, 0.3185, 0.1247], ["Mo", 0.8305, 0.9849, 0.0654], ["S", 0.4972, 0.6519, 0.0061], ["S", 0.4978, 0.6512, 0.1252], ["Mo", 0.6642, 0.1511, 0.0667], ["S", 0.3312, 0.819, 0.0064], ["S", 0.3304, 0.8166, 0.1254], ["Mo", 0.831, 0.4845, 0.0656], ["S", 0.4978, 0.1489, 0.0073], ["S", 0.4975, 0.1531, 0.1255], ["Mo", 0.9973, 0.8177, 0.066], ["S", 0.6649, 0.4848, 0.0059], ["S", 0.6644, 0.485, 0.125], ["Mo", 0.9977, 0.3178, 0.0658], ["S", 0.6635, 0.9854, 0.0069], ["S", 0.6645, 0.9839, 0.1258], ["O", 0.3913, 0.6306, 0.7337], ["Ta", 0.7422, 0.8246, 0.8579], ["Si", 0.4681, 0.7615, 0.4659], ["O", 0.1822, 0.9272, 0.6462], ["O", 0.4071, 0.2595, 0.8112], ["O", 0.2093, 0.3427, 0.5629], ["O", 0.1247, 0.1028, 0.6997], ["O", 0.4836, 0.7026, 0.6215], ["O", 0.3742, 0.8369, 0.6877], ["O", 0.6536, 0.6607, 0.8959], ["Ta", 0.8789, 0.636, 0.3821], ["O", 0.4818, 0.2724, 0.906], ["Si", 0.0751, 0.4837, 0.3428], ["O", 0.8771, 0.7194, 0.3205], ["O", 0.9542, 0.0705, 0.3862], ["Ta", 0.5619, 0.9512, 0.8387], ["Ta", 0.0879, 0.2531, 0.5072], ["O", 0.6087, 0.2096, 0.4264], ["O", 0.7066, 0.0888, 0.8002], ["Ta", 0.7913, 0.1999, 0.7377], ["Si", 0.3965, 0.1615, 0.8614], ["Si", 0.8484, 0.4059, 0.6415], ["O", 0.9379, 0.7548, 0.2222], ["O", 0.5618, 0.0901, 0.5162], ["Ta", 0.1586, 0.1303, 0.2804], ["O", 0.503, 0.5036, 0.5562], ["O", 0.1617, 0.6449, 0.7465], ["Ta", 0.5646, 0.042, 0.3904], ["O", 0.5537, 0.5216, 0.7455], ["Ta", 0.3435, 0.6056, 0.3072], ["Si", 0.5704, 0.2242, 0.4862], ["Si", 0.0805, 0.9881, 0.8464], ["O", 0.1888, 0.2401, 0.3416], ["O", 0.4107, 0.1933, 0.4814], ["O", 0.071, 0.4382, 0.5056], ["O", 0.716, 0.7638, 0.2599], ["O", 0.1803, 0.2424, 0.2298], ["O", 0.3619, 0.518, 0.2493], ["O", 0.0076, 0.8016, 0.4136], ["Ta", 0.3569, 0.5059, 0.5941], ["O", 0.645, 0.824, 0.6909], ["O", 0.7304, 0.823, 0.3852], ["O", 0.6108, 0.2172, 0.7488], ["Si", 0.0721, 0.2356, 0.3804], ["O", 0.2832, 0.0644, 0.2731], ["Si", 0.085, 0.1667, 0.7486], ["O", 0.8106, 0.7705, 0.7985], ["Si", 0.331, 0.7371, 0.7383], ["Si", 0.2738, 0.0835, 0.5133], ["O", 0.4167, 0.8758, 0.7769], ["O", 0.9766, 0.9715, 0.2794], ["O", 0.4412, 0.1159, 0.6619], ["O", 0.9964, 0.3166, 0.3563], ["O", 0.695, 0.3915, 0.629], ["O", 0.5168, 0.6569, 0.4424], ["O", 0.9129, 0.1198, 0.5287], ["O", 0.932, 0.1483, 0.7381], ["Si", 0.1439, 0.9657, 0.7016], ["Si", 0.6031, 0.661, 0.3918], ["O", 0.0768, 0.0836, 0.8001], ["O", 0.2294, 0.0704, 0.8757], ["Ta", 0.5504, 0.8964, 0.6402], ["Si", 0.8768, 0.803, 0.2684], ["O", 0.9133, 0.4197, 0.5854], ["Ta", 0.6704, 0.512, 0.5845], ["O", 0.8243, 0.266, 0.6685], ["O", 0.241, 0.59, 0.5822], ["O", 0.9384, 0.9413, 0.8793], ["O", 0.7347, 0.0299, 0.4433], ["Si", 0.9921, 0.5451, 0.7388], ["Ta", 0.5444, 0.6312, 0.6904], ["Ta", 0.4624, 0.0506, 0.7264], ["O", 0.1293, 0.2942, 0.4368], ["O", 0.3215, 0.0973, 0.5721], ["O", 0.1879, 0.7876, 0.2447], ["O", 0.9494, 0.5369, 0.6787], ["O", 0.2733, 0.005, 0.7412], ["O", 0.6626, 0.371, 0.5187], ["O", 0.4881, 0.0128, 0.2227], ["O", 0.3122, 0.6692, 0.488], ["O", 0.159, 0.1308, 0.5049], ["O", 0.4056, 0.7911, 0.2949], ["O", 0.6905, 0.007, 0.592], ["Ta", 0.7109, 0.0487, 0.5198], ["Ta", 0.0106, 0.7748, 0.4874], ["O", 0.6714, 0.6177, 0.6404], ["O", 0.5777, 0.8517, 0.5105], ["O", 0.8379, 0.6069, 0.5519], ["O", 0.8093, 0.2623, 0.4959], ["O", 0.3993, 0.5115, 0.8426], ["O", 0.0762, 0.6561, 0.5281], ["Si", 0.1839, 0.5972, 0.527], ["O", 0.924, 0.3843, 0.7594], ["O", 0.2289, 0.5585, 0.3709], ["O", 0.7063, 0.0375, 0.3512], ["O", 0.682, 0.951, 0.8899], ["O", 0.6015, 0.8093, 0.8116], ["O", 0.9136, 0.6057, 0.7734], ["Ta", 0.3651, 0.9409, 0.2706], ["O", 0.4653, 0.0617, 0.8517], ["O", 0.6242, 0.0345, 0.6965], ["O", 0.6853, 0.5722, 0.3977], ["Ta", 0.8807, 0.4468, 0.5159], ["O", 0.4512, 0.0325, 0.339], ["O", 0.21, 0.328, 0.7582], ["O", 0.0007, 0.8356, 0.7233], ["O", 0.496, 0.6094, 0.345], ["Si", 0.3362, 0.0087, 0.6182], ["O", 0.4142, 0.9239, 0.6], ["O", 0.8925, 0.5653, 0.4567], ["O", 0.3862, 0.7511, 0.8723], ["O", 0.2029, 0.9226, 0.4939], ["O", 0.1373, 0.5255, 0.2856], ["O", 0.4598, 0.8667, 0.4229], ["O", 0.9129, 0.8495, 0.5071], ["O", 0.0688, 0.8468, 0.8215], ["O", 0.3761, 0.4537, 0.6582], ["Si", 0.7877, 0.9874, 0.3917], ["Si", 0.9462, 0.7645, 0.7791], ["Ta", 0.3929, 0.4146, 0.788], ["O", 0.9634, 0.5338, 0.3581], ["H", 0.6889, 0.7861, 0.228], ["H", 0.0332, 0.7688, 0.2263], ["H", 0.1606, 0.6896, 0.2506], ["H", 0.2961, 0.4255, 0.2346], ["H", 0.3818, 0.6613, 0.8637], ["H", 0.3017, 0.7339, 0.8896], ["H", 0.559, 0.5864, 0.8863], ["H", 0.429, 0.2912, 0.9311]]}, "definitions": "The barrier for holes is the channel's valence edge less the insulator's, and that for electrons is the insulator's conduction edge less the channel's. By our own rule, the glass's valence edge passes over one filled level for every 20 anions, which in oxides usually puts it 0.2 to 0.7 eV under the highest, and with nitrogen can put it further. Its conduction edge passes over up to as many empty levels that are spread over fewer than ten atoms.", "run_times": ["r²SCAN and HSE06 on the channel in our DFT code, 2 runs (3 to 12 atoms): 8 to 30 s each on 16 vCPUs (AMD EPYC, Intel Xeon).", "melt, quench and vibrations of the glass with PET-MAD, 6 runs (104 atoms): 1,718 to 2,191 s each on 4 vCPUs (AMD EPYC).", "r²SCAN relaxation of the glass in our DFT code, 6 runs (104 atoms): 182 to 539 s each on 16 vCPUs (AMD EPYC, Intel Xeon).", "levels of the glass in our DFT code, once with HSE06 and twice with dielectric-dependent PBE0, 6 runs (104 atoms): 229 to 577 s each on 16 vCPUs (AMD EPYC, Intel Xeon).", "melt and quench of the film with PET-MAD, 16 runs (129 atoms): 818 to 2,150 s each on 4 vCPUs (AMD EPYC, Intel Xeon).", "relaxation of the sheet on the film with PET-MAD and D3, 16 runs (165 atoms): 249 to 779 s each on 4 vCPUs (AMD EPYC, Intel Xeon).", "r²SCAN+rVV10 relaxation of the stack in our DFT code, 16 runs (165 atoms): 58 to 163 s each on 16 vCPUs (AMD EPYC, Intel Xeon)."]}